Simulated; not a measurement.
{"formula": "C8H5F6NO4S2", "space_group": "Fdd2", "property": "relaxed structure and formation energy", "method": {"name": "r²SCAN+rVV10", "program": "dft", "known_error": "On molecular and organic crystals with hydrogen in our tests, none with a Hubbard U, it put 14 formation energies 0.1 eV per atom below their measured enthalpies, and made volumes 5% too small, on average. Its competing phases and elements may have used any of our builds. Put on one zero, their energies agreed within 0.13 meV per atom in nine of ten, but about one magnetic run in fifty ended in another state."}, "notes": ["A learned potential took the relaxation's first steps, and DFT finished it. No distortion of lower symmetry was looked for, except any that an order of spins or orbitals brings, so the crystal may be unstable against one.", "The hull is built from a list of measured and predicted phases of these elements, in the same method. Most of those were relaxed by a learned potential and then loosely by DFT, which in a few left the potential's cell as it was.", "The cohesive energy is relative to free atoms, and not to free molecules.", "An organic compound can lie far above the hull and still keep, since its bonds change only over high barriers.", "The groups are judged by their atoms' distances, and leave out bonds to metals.", "A label such as C1 counts that element's sites, in the structure's order.", "The formation energy is relative to graphite, H₂ molecules, O₂ molecules, N₂ molecules, orthorhombic S₈ and F₂ molecules.", "Our list of phases has no other structure of this formula, so none was compared.", "In a crystal of molecules, the gap in r²SCAN+rVV10 was typically 35 to 45% narrower than by G₀W₀ in our tests."], "values": {"formation_energy_eV_per_atom": -0.752, "energy_above_hull_meV_per_atom": 326, "cohesive_energy_eV_per_atom": 4.64, "band_gap_eV": 4.61, "gap_is_direct": true, "least_direct_gap_eV": 4.61, "density_g_per_cm3": 1.97, "volume_Å3_per_atom": 11.56, "magnetic_order": "none", "covalent_groups_of_non_metals_per_formula_unit": {"C8H5F6NO4S2": 1}, "dimensions_of_bonding": 0, "is_polar": true, "nearest_neighbours_Å": {"C–H": 1.08, "C–F": 1.32, "C–C": 1.39, "O–S": 1.42, "C–N": 1.46}, "neighbours": {"C1, C4 and C5": "1 H at 1.08 Å and 2 C at 1.39 Å (C–C–C 119 to 120°)", "C2": "2 C at 1.39 Å and 1 N at 1.46 Å", "C3": "3 F (1 at 1.32 and 2 at 1.33 Å) and 1 S at 1.86 Å", "H1, H2 and H3": "1 C at 1.08 Å", "O1 and O2": "1 S at 1.42 to 1.43 Å", "N": "1 C at 1.46 Å and 2 S at 1.69 Å", "S": "2 O at 1.42 and 1.43 Å (123° apart), 1 N at 1.69 Å and 1 C at 1.86 Å", "F1, F2 and F3": "1 C at 1.32 to 1.33 Å"}, "lowest_mixture_of_other_formulas": [{"formula": "NH4(HF)3F", "space_group": "R3c", "share_of_atoms": 0.33, "formation_energy_eV_per_atom": -1.365, "structure_is_from": "the Materials Project"}, {"formula": "CO2", "space_group": "Pa-3", "share_of_atoms": 0.231, "formation_energy_eV_per_atom": -1.384, "structure_is_from": "the Materials Project"}, {"formula": "C", "share_of_atoms": 0.201}, {"formula": "CF4", "space_group": "C2/c", "share_of_atoms": 0.151, "formation_energy_eV_per_atom": -2.036, "structure_is_from": "the Materials Project"}, {"formula": "S", "share_of_atoms": 0.077}, {"formula": "N2", "space_group": "P4_2/mnm", "share_of_atoms": 0.011, "formation_energy_eV_per_atom": -0.047, "structure_is_from": "the Materials Project"}], "energy_above_that_mixture_meV_per_atom": 326}, "structure": {"cell": {"a": 5.444, "b": 24.307, "c": 18.164}, "sites": [["C", "8a", 0, 0, 0], ["C", "8a", 0, 0, 0.1517], ["C", "16b", 0.0542, 0.1055, 0.2888], ["C", "16b", 0.0572, 0.2752, 0.3646], ["C", "16b", 0.0589, 0.2751, 0.2881], ["H", "8a", 0, 0, 0.9405], ["H", "16b", 0.0894, 0.2055, 0.758], ["H", "16b", 0.091, 0.2059, 0.8951], ["O", "16b", 0.0247, 0.2215, 0.5987], ["O", "16b", 0.0975, 0.3173, 0.9764], ["N", "8a", 0, 0, 0.2318], ["S", "16b", 0.0831, 0.2023, 0.5269], ["F", "16b", 0.0087, 0.3403, 0.5805], ["F", "16b", 0.0679, 0.3539, 0.8216], ["F", "16b", 0.1341, 0.1221, 0.2236]], "relaxed_in": "r²SCAN+rVV10", "before_relaxation": {"source": "a measured one from the Crystallography Open Database", "space_group": "Fdd2", "cell": {"a": 5.621, "b": 24.871, "c": 18.222}, "sites": [["C", "8a", 0, 0, 0], ["C", "8a", 0, 0, 0.151], ["C", "16b", 0.0364, 0.1033, 0.2865], ["C", "16b", 0.0622, 0.2743, 0.3641], ["C", "16b", 0.0642, 0.2742, 0.2876], ["H", "8a", 0, 0, 0.9479], ["H", "16b", 0.0618, 0.2092, 0.7613], ["H", "16b", 0.0647, 0.2095, 0.8904], ["O", "16b", 0.0293, 0.2234, 0.5971], ["O", "16b", 0.0943, 0.3129, 0.9754], ["N", "8a", 0, 0, 0.2314], ["S", "16b", 0.0828, 0.2046, 0.5255], ["F", "16b", 0.0272, 0.3399, 0.5759], ["F", "16b", 0.0824, 0.3584, 0.8205], ["F", "16b", 0.1093, 0.1204, 0.2222]]}}, "measured": ["Measured at 143 K: a = 5.621 Å, b = 24.871 Å and c = 18.222 Å (Bats et al., Acta Crystallographica E, 2002; COD 2201152). The relaxed volume is 5.7% smaller. In the measured cell, the relaxed fractional coordinates put every atom but H within 0.15 Å of its measured place, and every H within 0.20 Å. A measured place of H is often rough, above all where it was found with X-rays, which hardly see H and put it too near the atom that it is bonded to."], "notes_on_the_results": {"notes": ["Its volume ends 6% smaller than in the measured structure from which it began. The calculation leaves out thermal and zero-point expansion.", "Through its 2 O and 1 N, S shares a corner with 1 S (S–N–S 122°). That count leaves out C and F.", "The strongest bonds, judged by their lengths, form separate C₈H₅O₄NS₂F₆ groups, and the shortest contact between those is H–O at 2.32 Å. Between atoms other than H it is F–F at 2.86 Å.", "No moments survive from a start with parallel spins.", "The band gap is direct, at a point near k = (0.5, 0, 0). The conduction bands are as low at the zone-boundary point k = (0.5, 0.5, 0.5), to within 0.01 eV. Here k is in the reciprocal axes of the conventional cell."]}, "run_times": {"relaxation_and_ground_state": ["The learned potential PET-MAD, first guess at the structure, which DFT may not use (52 atoms): 21 s on 4 vCPUs (Intel Xeon).", "r²SCAN+rVV10 single point (52 atoms, 20 k-points, spin-polarised): 22 s on 16 vCPUs (AMD EPYC).", "r²SCAN+rVV10 relaxation, 2 runs (52 atoms): 43 s (20 k-points, 12 steps) and 81 s (81 k-points, 2 steps) on 16 vCPUs.", "r²SCAN+rVV10 single point with band energies, 2 runs (52 atoms, 20 k-points): 26 s (bands at 28 k-points) and 1.8 min (bands at 48 k-points) on 16 vCPUs.", "Together these used 76 vCPU-minutes."]}}